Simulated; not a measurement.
{"formula": "CuInGeSe4", "space_group": "I-4", "property": "point defect", "of": {"defect": "Mg on In's site"}, "method": {"name": "HSE06 supercell at one k-point, with the atoms held where r²SCAN+rVV10 left them after a search in PBEsol, and corrected for its size", "program": "VASP 6.6.1, with our DFT code for the band gap and the permittivities, and pydefect 0.10.1 for the correction", "known_error": "Only two deep acceptors' levels were checked, which were 0.06 and 0.13 eV deeper than measured."}, "notes": ["Charges from +1 to −1 were calculated, in a supercell of 56 atoms whose images lie 11.5 Å apart. There, at one mean-value k-point, away from Γ, VASP relaxed seven defect structures with PBEsol, and then, with r²SCAN+rVV10, the best at each charge that the defect held. A relaxation stops, often at its first step in the second functional, once it is predicted to gain under 4 meV more in the first or 8 meV in the second, and that gain is counted. One that runs out of steps may have up to 50 meV left. The size correction (after Kumagai and Oba) uses a static permittivity of 10.7 to 11.8 by axis.", "Only the nearest neighbours are listed, so longer bonds may be left out.", "A shallow level's depth isn't the hybrid's own, since the model takes its mass and permittivity from the study in r²SCAN.", "The remaining notes are on the crystal's structure and ground state.", "r²SCAN+rVV10 puts Cu's and Ag's filled d levels too high, so such a compound's gap is typically 0.6 to 1.1 eV too narrow, and can close."], "caution": "Some of these results are doubtful; see the notes after them.", "structure": {"cell": {"a": 5.744, "c": 10.655}, "sites": [["Cu", "2a", 0, 0, 0], ["In", "2b", 0, 0, 0.5], ["Ge", "2c", 0, 0.5, 0.25], ["Se", "8g", 0.2372, 0.232, 0.137]], "relaxed_in": "r²SCAN+rVV10", "starting_structure": "a calculated one from the Materials Project"}, "values": {"host_band_gap_eV": 1.74, "stable_charges": [0, -1], "transition_levels": [{"charges": "0/-1", "above_valence_band_eV": 0.07, "below_conduction_band_eV": 1.67, "kind": "shallow acceptor"}]}, "ground_state": {"method": "r²SCAN+rVV10", "program": "our DFT code", "energy_above_hull_meV_per_atom": 0, "magnetic_order": "none"}, "notes_on_the_results": {"notes": ["VASP then ran HSE06 on two of the defect's structures and on the perfect cell, with the atoms held. Those are the states that were stable in r²SCAN or might become so, and the hybrid hasn't tested any other charge. The valence-band top is the perfect cell's highest level, moved by r²SCAN's step from its k-point to the true top, and the gap of 1.7 eV is HSE06's by our DFT code.", "As the Fermi level rises through the gap, the defect's charge goes from 0 to −1. (0/−1) is shallow: no deeper state of its hole was found, and a hydrogen-like model with a calculated band mass of 0.63 free-electron masses binds it by roughly 0.071 eV. No positive state was found to be stable in the gap.", "Counting from the valence-band top, the study from r²SCAN+rVV10's energies, in the same gap, has (0/−1) shallow, about 0.071 eV from the valence-band top by a hydrogen-like model.", "At a charge of −1, it has 4 Se at 2.55 Å, where In had 4 Se at 2.60 Å.", "In HSE06 some of the charge is in a band at a charge of 0, so that state is left out.", "These further numbers aren't settled. A state at a charge of 0 isn't counted, since some of the charge is in a band. If it is counted, then by HSE06's own states, at 0 and −1, (0/−1) lies 0.14 eV above the valence-band top. The energy of so spread a hole depends on the cell. At its one k-point, the perfect crystal's highest filled level lies 0.11 eV below the valence-band top, and the hole gains up to 0.09 eV by exchange with itself.", "Another form of this crystal is 2 meV per atom lower, so this one may be unstable to a distortion that this supercell can't hold."]}, "run_times": {"this_property": ["Our DFT code, r²SCAN single point, 2 runs (7 atoms): 8 s (4×4×4 k-mesh) and 12 s (245 k-points) on 4 vCPUs (AMD EPYC).", "Our DFT code, r²SCAN single point with band energies, 3 runs (7 atoms): from 7 s (4×4×4 k-mesh, bands at 3 k-points) to 14 s (4×4×4 k-mesh, bands at 62 k-points) on 4 vCPUs (AMD EPYC), summing to 28 s.", "Our DFT code, HSE06 single point with band energies (7 atoms, 5×5×5 k-mesh, bands at 2 k-points): 84 s on 16 vCPUs (AMD EPYC).", "Our DFT code, r²SCAN DFPT Γ-point phonons, permittivity and Born charges with their ground state (7 atoms, 128 k-points, 9×9×9 k-mesh for the density and further k-points of its own for the field's response): 6.8 min on 4 vCPUs (Intel Xeon 6975P-C).", "pydefect, finite-size charge corrections, 7 runs: 2 to 3 s each on 4 vCPUs (AMD EPYC), summing to 15 s.", "Its runs, timed or not, include those on the perfect crystal, and the semilocal search for the defect's structures."]}}